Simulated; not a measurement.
{"formula": "Ca3GaN", "space_group": "Pm-3m", "property": "relaxed structure and formation energy", "method": {"name": "r²SCAN", "program": "dft", "known_error": "On compounds other than oxides and halides in our tests, it missed measured formation enthalpies by 0.06 eV per atom and volumes by 1.6% on average. Its competing phases and elements may have used any of our builds. Put on one zero, their energies agreed within 0.13 meV per atom in nine of ten, but about one magnetic run in fifty ended in another state."}, "notes": ["A learned potential took the relaxation's first steps, and DFT finished it. No distortion of lower symmetry was looked for, except any that an order of spins or orbitals brings, so the crystal may be unstable against one.", "The hull is built from a list of measured and predicted phases of these elements, in the same method. Most of those were relaxed by a learned potential and then loosely by DFT, which in a few left the potential's cell as it was.", "The states at the Fermi level are averaged over about 0.1 eV.", "The formation energy is relative to fcc Ca, α-Ga and N₂ molecules.", "Our list of phases has no other structure of this formula, so none was compared."], "structure": {"cell": {"a": 4.852}, "sites": [["Ca", "3c", 0, 0.5, 0.5], ["Ga", "1a", 0, 0, 0], ["N", "1b", 0.5, 0.5, 0.5]], "relaxed_in": "r²SCAN", "before_relaxation": {"source": "a calculated one from the Alexandria database", "space_group": "Pm-3m", "cell": {"a": 4.882}, "sites": [["Ca", "3c", 0, 0.5, 0.5], ["Ga", "1a", 0, 0, 0], ["N", "1b", 0.5, 0.5, 0.5]]}}, "values": {"formation_energy_eV_per_atom": -0.709, "energy_above_hull_meV_per_atom": 49, "cohesive_energy_eV_per_atom": 3.48, "band_gap_eV": 0.0, "states_at_fermi_level_per_eV_per_atom": 0.61, "unenhanced_sommerfeld_coefficient_mJ_per_K2_per_mol_of_atoms": 1.43, "density_g_per_cm3": 2.96, "volume_Å3_per_atom": 22.85, "magnetic_order": "none", "dimensions_of_bonding": 3, "is_polar": false, "nearest_neighbours_Å": {"Ca–N": 2.43, "Ca–Ga": 3.43}, "neighbours": {"Ca": "2 N at 2.43 Å (180° apart), 8 Ca at 3.43 Å and 4 Ga at 3.43 Å", "Ga": "12 Ca at 3.43 Å [cuboctahedron]", "N": "6 Ca at 2.43 Å [NCa₆ octahedron]"}, "lowest_mixture_of_other_formulas": [{"formula": "Ca2N", "space_group": "R-3m", "share_of_atoms": 0.494, "formation_energy_eV_per_atom": -0.897, "structure_is_from": "the Materials Project"}, {"formula": "Ca6Ga5N", "space_group": "R-3c", "share_of_atoms": 0.425, "formation_energy_eV_per_atom": -0.672, "structure_is_by_analogy": true}, {"formula": "Ca28Ga11", "space_group": "Imm2", "share_of_atoms": 0.081, "formation_energy_eV_per_atom": -0.362, "structure_is_from": "the Materials Project"}], "energy_above_that_mixture_meV_per_atom": 49}, "notes_on_the_results": {"notes": ["The relaxed crystal is itself among the listed phases, one built by analogy.", "No lower state came from starting with parallel or opposed spins. The relaxation ended with a net 0.09 μB in its cell of 5 atoms, which counts as only a trace, so the final run had no spin."]}, "run_times": {"relaxation_and_ground_state": ["The learned potential PET-MAD, first guess at the structure, which DFT may not use (5 atoms): 11 s on 4 vCPUs (Intel Xeon).", "r²SCAN single point, 9 runs: from 3 s (5 atoms, 250 k-points, light settings) to 18 s (10 atoms, 216 k-points, spin-polarised, light settings) on 4 vCPUs (AMD EPYC), summing to 69 s.", "r²SCAN relaxation, 3 runs (5 atoms, 4 steps): from 8 s to 15 s (both of those: 500 k-points, spin-polarised) on 4 vCPUs (AMD EPYC), summing to 33 s.", "r²SCAN single point with band energies (5 atoms, 500 k-points, bands at 85 k-points): 8 s on 4 vCPUs (AMD EPYC).", "Together these used 8.1 vCPU-minutes."]}}